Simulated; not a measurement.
{"film": "amorphous In–Zn oxide (In:Zn = 1:5)", "defect": "one added H", "method": "Plane-wave PAW DFT in VASP 6.6.1, with the potentials In_d, Ga_d_GW, Zn, O and H, at 450 eV, in a periodic amorphous cell of about 72 metal atoms, made self-consistent at the one k-point (¼, ¼, ¼). Each run begins with a rough one in PBEsol, which in a charged cell gives a BRMIX warning, as it starts from neutral atoms. Every run is a single point at a structure that r²SCAN relaxed in our DFT code, in a cell that a learned potential had quenched. A defect's structure is a minimum from a search about one site. It needn't be the lowest there, nor its charge the stable one. The cell has one defect for about 100 O, and a uniform background cancels any charge. Its O are matched to the perfect film's by the least movement, which also names any vacant site, and a distance from the defect is from the nearest of that site and its H. r²SCAN and LAK are meta-GGAs, and HSE06 is a screened hybrid. A shift is a core electron's binding energy, as XPS sees it, less its element's mean in the perfect cell. An initial-state shift has no hole, and is that of the depth of r²SCAN's 1s level, for the metals too. A shift with the hole comes from the cost in total energy of taking an electron from one atom's O 1s, In 3d, Ga 2p or Zn 2p shell and out of the cell, while the valence electrons relax, without spin, and the atoms and the other core electrons are held. That cost less the 1s level's depth is set against its mean over eight O, or two atoms of that metal, drawn at random from the perfect cell, and the difference is added to the initial-state shift. A defect's cell is aligned with the perfect one on the levels of the half of the atoms that lie furthest from the defect. The atoms described are any hydroxyl's O, the nearest metal to any H on metal and, where electrons are trapped, the nearby metal or pair of metals whose spheres gain most s electrons in r²SCAN. Beside an H, those must also match the metals that hold the electrons in our DFT code. If that leaves no O or no metal, the most changed one is added, which is that within 4 Å whose 1s level the defect moves most, up or down. In, Ga and Zn count as bonded to O within 2.65, 2.35 and 2.5 Å, and to H within 2.45, 2.2 and 2.25, and H to O within 1.3.", "film's_making": "The film is modelled by 6 cubic, periodic and stoichiometric cells of 150 atoms, with no surface and no hydrogen of their own. A learned potential cooled each from a melt, at 30 K/ps from 1,900 to 700 K, at no pressure. Most compositions were cooled more slowly, but those like this one then tend to crystallise. 2 more of this film's cells were dropped for beginning to crystallise. r²SCAN relaxed the cells to zero pressure, though a cube keeps a shear stress of about 1 GPa, and aged them: it put a vacancy (neutral, and +2) or a proton at each O, or a hydride beside each metal atom, relaxed, undid that and relaxed again, and kept any form that was over 0.04 eV lower with no O–O or metal–metal bond. A wider search can still find lower ones. A sputtered or ALD film isn't made so, and its structure may differ.", "known_errors": "An initial-state shift can have the wrong sign beside a defect: in our first 450 or so defects, r²SCAN's hole added 0.4 to 1.0 eV at a hydroxyl, and took 0.3 to 1.0 eV from a metal with trapped electrons, 0.2 ± 0.1 from a hydride's metal and 0.1 ± 0.2 from an O beside a vacancy. Beside a charged defect that was alone, with no free carriers, the shifts would be roughly 0.2 eV higher for each positive charge and lower for each negative one, which can be 100% of them, and that isn't added. The few drawn atoms leave the zero of the shifts with a hole unsure by about 0.04 eV, or 8% of a shift of 0.5 eV. In five defects' cells, a cutoff of 600 eV or four k-points moved r²SCAN's shifts by at most 0.01 eV, or 2% of their mean size. Between gases, such shifts were within about 5% of those of PySCF with all electrons, though each metal had only two or three gases. No larger cell was tried, and no second code has repeated a film.", "lab_check": "Against hydroxyls' measured O 1s shifts in eight crystalline hydroxides and oxyhydroxides, r²SCAN's were 14% (0.16 eV) off on average, mostly too small, which passes our bar of 25%. LAK's and HSE06's were 12% off. In amorphous InGaZnO₄, ZnGa₂O₄ and ZnAl₂O₄, seven separations of O 1s from a metal's line, less the same in that metal's own oxide, were 92% (0.23 eV) off in r²SCAN, which misses that bar, though the sources themselves scatter by 0.1 to 0.3 eV. The shifts of metal–metal bonds in GaSe and InSe had the right sign and were 33% too small, but are too few for a test. No shift at a vacancy or a hydride was checked.", "series": "XPS shifts: added H atoms in amorphous In–Zn oxide (In:Zn = 1:5)", "cell": {"name": "cell 4, site 76", "atoms_with_no_defect": "In12 Zn60 O78", "side_Å": 12.29, "film's_density_g/cm³": 5.92}, "charge": "−1", "hydrogen_is": "H on metal", "atoms_within_4_Å_of_the_defect_or_described_below,_by_their_numbers_in_this_cell,_xyz_in_Å": "H 150: 0.00 0.00 0.00; Zn 51: -0.54 0.65 -1.42; Zn 55: 0.11 0.58 1.61; Zn 66: 1.40 -1.55 0.32; O 78: -0.16 -2.44 -0.55; Zn 29: 2.07 1.46 -0.56; O 132: 1.03 -1.09 2.18; O 83: 1.32 2.07 1.20; O 94: 1.00 1.46 -2.19; O 135: -1.66 0.97 2.18; O 76: 2.86 -0.32 -0.48; O 128: -2.10 1.74 -1.08; O 130: -1.73 -0.71 -2.34; In 4: -2.15 -2.07 -0.68; Zn 57: -2.49 2.08 0.78; O 72: -2.01 -2.40 1.51; Zn 44: -0.61 -1.93 2.85; Zn 65: 0.10 3.56 1.07; Zn 58: 0.99 -3.11 -1.88; O 107: 1.72 -1.68 -3.06; O 148: 2.50 -2.97 -0.48", "about_this_form": ["This form came from a search for H on metal, which usually isn't the lowest at this charge: in r²SCAN a hydroxyl beside a metal–metal bond is often lower."], "atoms": [{"line": "O 1s of atom 78", "is": "the most changed O within 4 Å", "neighbours_(and_how_many_O_each_metal_has)": "Zn at 1.88 Å (4 O), Zn at 2.00 Å (4 O), In at 2.03 Å (5 O)", "from_the_defect_Å": 2.5, "in_the_perfect_film": "Zn at 1.97 Å (4 O), Zn at 2.02 Å (4 O), Zn at 2.02 Å (4 O), In at 2.14 Å (5 O)", "moved_from_there_Å": 0.84, "initial-state_shift_in_r²SCAN_eV": -0.93, "of_which_the_change_from_the_perfect_film_eV": -0.93, "shift_with_the_hole_eV": {"r²SCAN": -0.97, "LAK": -0.97, "HSE06": -0.99}}, {"line": "Zn 2p of atom 51", "is": "the nearest metal to an H on metal", "neighbours": "O at 1.91, 1.94 and 2.03 Å; H at 1.65 Å; nearest metal Zn at 2.86 Å", "from_the_defect_Å": 1.65, "in_the_perfect_film": "O at 1.89, 1.95, 2.02 and 2.06 Å; nearest metal In at 2.95 Å", "moved_from_there_Å": 0.44, "initial-state_shift_in_r²SCAN_eV": 0.24, "of_which_the_change_from_the_perfect_film_eV": 0.26, "shift_with_the_hole_eV": {"r²SCAN": -0.09, "LAK": -0.13, "HSE06": -0.09}}], "other_atoms_within_4_Å": {"columns": "the atom (and its neighbours), its distance from the defect in Å, its initial-state shift in r²SCAN, and the change in that from the perfect film, in eV", "rows": ["Zn 55 (3 O and 1 H, was 4 O) 1.72 0.34 0.06", "Zn 66 (4 O and 1 H, was 4 O) 2.11 -0.25 -0.08", "Zn 29 (4 O) 2.59 -0.34 -0.10", "O 132 (Zn4) 2.64 0.17 -0.02", "O 83 (Zn4) 2.73 0.28 -0.14", "O 94 (InZn2) 2.82 -0.39 -0.14", "O 135 (Zn3) 2.91 -0.34 0.15", "O 76 (InZn3) 2.91 -0.30 -0.10", "O 128 (InZn2) 2.93 -0.43 0.01", "O 130 (In3Zn) 3.00 0.16 0.27", "In 4 (5 O) 3.06 -0.20 -0.26", "Zn 57 (4 O) 3.33 -0.40 0.07", "O 72 (In2Zn2) 3.48 -0.06 -0.18", "Zn 44 (4 O) 3.49 -0.11 0.00", "Zn 65 (4 O) 3.72 0.02 0.00", "Zn 58 (4 O) 3.77 -0.16 -0.37", "O 107 (In2Zn2) 3.89 0.06 0.02", "O 148 (InZn3) 3.91 -0.58 -0.19"]}, "initial-state_shifts_in_r²SCAN_of_the_cell's_78_O": {"mean_change_from_the_perfect_film_of_the_11_within_4_Å_eV": -0.11, "greatest_eV": {"here": 0.7, "at_the_same_sites_in_the_perfect_film": 0.67}, "number_over_+0.8_eV": {"here": 0, "at_the_same_sites_in_the_perfect_film": 0}}, "rough_addition_to_the_shifts_beside_the_defect_if_it_were_alone,_with_no_background_or_free_carriers,_as_a_point_charge_in_the_film's_calculated_static_permittivity_eV": -0.23, "mean_seconds_for_one_hole_on_16_vCPUs,_with_the_last_two_starting_from_r²SCAN's_orbitals": {"the start in PBEsol": 146, "r²SCAN": 242, "LAK": 493, "HSE06": 1770}, "run_times": ["r²SCAN ground state, with core levels and field gradients, in VASP, 2 runs (150 to 151 atoms): 377 to 481 s each on 16 vCPUs (AMD EPYC).", "single points with a core hole in r²SCAN, then LAK, then HSE06, in VASP, 2 runs (151 atoms): 2,312 to 2,994 s each on 16 vCPUs (AMD EPYC).", "LAK ground state, with core levels and field gradients, in VASP (151 atoms): 452 s on 16 vCPUs (Intel Xeon).", "HSE06 ground state, with core levels and field gradients, in VASP (151 atoms): 1,804 s on 16 vCPUs (Intel Xeon)."]}